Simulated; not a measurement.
{"formula": "V4Cr3Pt", "space_group": "P4/mmm", "property": "magnetic moments under pressure", "method": {"name": "r²SCAN, from cells of slightly less and more volume with the shape and atoms relaxed, at 0 K", "program": "dft", "known_error": "In our tests of r²SCAN on three strongly magnetic metals, the net moment's fall with pressure was within 12% of the measured one in two of them, but three times too small in YFe₂, and in 29 crystals whose d ln m/d ln V was 1 or more, another meta-GGA found no magnetic order in half, and typically differed by a factor of two in the rest."}, "notes": ["r²SCAN can give V, Cr or Mn moments that are too large, or that the real metal lacks, and may then make it far too soft. In one test, on ten metals in which a third or more of the atoms were of those elements and had at least 1 μB, three bulk moduli were 24 to 43% below the measured ones, and the rest within 18%.", "The values leave out spin–orbit coupling.", "The remaining notes are on the crystal's structure and ground state.", "r²SCAN puts the magnetic metals Cr, Fe and Co too low in energy beside many of their compounds, so one that has been made can seem unstable, most of all where that element is among its competing phases.", "r²SCAN can give a metal moments that are too large, or that the real one lacks, and can choose the wrong order."], "values": {"log_moment_slope_with_log_volume": 3.8, "hydrostatic_bulk_modulus_GPa": 147}, "structure": {"cell": {"a": 4.21, "c": 5.973}, "sites": [["V", "4i", 0, 0.5, 0.239], ["Cr", "1a", 0, 0, 0], ["Cr", "1b", 0, 0, 0.5], ["Cr", "1c", 0.5, 0.5, 0], ["Pt", "1d", 0.5, 0.5, 0.5]], "relaxed_in": "r²SCAN", "starting_structure": "a calculated one from the Alexandria database"}, "ground_state": {"method": "r²SCAN", "program": "dft", "energy_above_hull_meV_per_atom": 85, "magnetic_order": "ferrimagnetic"}, "notes_on_the_results": {"notes": ["With 2% less and more volume (steps of 0.02 in ln V), and the shape and atoms relaxed, in the same magnetic order, the pressure changes by +3.09 and −2.77 GPa, which is a bulk modulus of 147 GPa. Each 1% of volume changes a by 0.34% and c by 0.32%.", "The integral of the spin density's size, which is 1.43 μB per atom, changes by −7.77% when squeezed and by +7.44% when stretched, so d ln m/d ln V is 3.80. The net moment changes by −0.039 and +0.038 μB per formula unit."]}, "run_times": {"this_property": ["r²SCAN relaxation in a fixed cell, 5 runs (8 atoms, 810 k-points, spin-polarised): from 9 s (1 step) to 25 s (3 steps) on 16 vCPUs, summing to 86 s."]}}